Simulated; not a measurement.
{"material": "Fm-3m NdSb(100) on Fm-3m ZrN(100)", "family": "joints between two conductors", "design": {"substrate": "ZrN", "film": "NdSb", "fit": 1}, "method": "One abrupt interface between two stoichiometric slabs in vacuum, at 0 K, with the film strained to the substrate. Indices are on the axes of each space group's standard setting. Each crystal was relaxed beforehand in r²SCAN+rVV10 in VASP. The learned potential PET-MAD ranked its faces and endings, and with D3 chose the arrangement, and but for magnetic metals and some other magnets set the film's thinning and inner displacements and each slab's far face, which DFT holds as they are. r²SCAN+rVV10 in our DFT code (PAW, 480 eV, dipole correction) relaxed up to 6 Å on each side of the interface, and the same atoms of each slab alone, for up to three pairs of endings. The values are those of the pair with the highest work of separation less the cost of its two cuts, which is the potential's less what the bare slabs gain in DFT.", "check_against_measurements": {"summary": "The works were compared with published values for 30 pairs. The 6 pairs of solid elements, whose values rest on estimated surface energies, were 0.27 J/m² off (root mean square), but the 24 of a metal on a carbide, nitride or boride, mostly measured as liquid drops and then raised by 28% (the median by which the solid metals' calculated surface energies exceed their liquids' measured surface tensions), were 1.3 J/m² too high on average, and their differences hardly beat predicting none (1.15 against 1.26 J/m²). The work functions of 41 faces, nearly all of elements, were 0.31 eV off, and 0.11 eV too low on average. Works between other compounds, and the distance, are unchecked. About a fifth of the library was added after this comparison: most of its magnets, ordered alloys and semimetals, every crystal of over 24 atoms, and those with Pr, Nd or a noble gas.", "properties": {"work of separation": {"bar": "missed, with an error in a change of 1.18 J/m², against a bar of 0.45 and 1.44 for predicting no change", "least_change_taken_as_resolved": "1.45 J/m²"}, "contact potential": {"bar": "missed, with an error in a change of 0.41 eV, against a bar of 0.30 and 0.82 for predicting no change", "least_change_taken_as_resolved": "0.45 eV"}}}, "warnings": ["The 4f electrons of Nd are held in the core, as for a trivalent atom, by pslibrary's PAW files with an added f projector that was set by agreement with VASP.", "Nothing tests whether the two crystals would react, or whether this interface could be grown. Other faces, endings or oxygen contents can give very different values."], "caution": "Some of these results are doubtful; see the notes after them.", "substrate": {"formula": "ZrN", "space_group": "Fm-3m", "lattice_lengths_A": [4.58, 4.58, 4.58], "face": "(100)", "cells_in_the_ending": 1, "outer_planes_before_relaxing": "ZrN, ZrN at 2.3 Å", "bare_work_function_eV": 2.17}, "film": {"formula": "NdSb", "space_group": "Fm-3m", "lattice_lengths_A": [6.386, 6.386, 6.386], "face": "(100)", "cells_in_the_ending": 1, "outer_planes_before_relaxing": "NdSb, NdSb at 3.2 Å", "note": "The lattice lengths are the unstrained crystal's, and the bare levels the strained film's.", "bare_work_function_eV": 3.98}, "fit": "1 cell of NdSb(100) on 2 of ZrN(100), with [01-1] along [001], in 21.0 Å² and 32 atoms; the film is strained by +1.4% and +1.4% in the plane and −0.1% along its normal", "values": {"work_of_separation_J_per_m2": 1.44, "shortest_distance_across_A": 2.77, "contact_potential_eV": 1.81}, "standard_errors": {}, "definitions": {"work_of_separation_J_per_m2": "The energy to part the interface into two relaxed slabs, with the film still strained.", "shortest_distance_across_A": "The shortest distance between an atom of the substrate and one of the film.", "contact_potential_eV": "The film's work function less the substrate's, on the bare faces that join."}, "search": ["the learned potential PET-MAD, with D3's dispersion, relaxed 32 placings, and has a work of separation of 1.27 J/m² for this one", "ZrN ends, before relaxing and in one cell of its face, in ZrN, ZrN at 2.3 Å", "NdSb ends, before relaxing and in one cell of its face, in NdSb, NdSb at 3.2 Å", "the potential has no spin, and was given La in place of Nd"], "other_endings": [], "bonding": "shortest distance across 2.77 Å (Nd–N, the film's atom first); contacts within 1.17 times their covalent radii and 0.7 Å of both atoms' shortest: Nd–N 4.8 per nm² at 2.77 Å, Sb–Zr 19.1 per nm² at 3.50–3.51 Å", "structure": {"cell_A": [[3.239, 3.239, 0.0], [-3.239, 3.239, 0.0], [0.0, 0.0, 38.4]], "symbols": "Zr N Zr N Zr N Zr N Zr N Zr N Zr N Zr N Zr N Zr N Zr N Zr N Nd Sb Nd Sb Nd Sb Nd Sb", "substrate_atoms": 24, "positions_from_the_learned_potential_A": [[-1.62, 4.86, 7.29], [0.0, 3.24, 7.09], [-0.0, 6.48, 9.48], [-1.62, 4.86, 9.45], [1.62, 1.62, 11.75], [-0.0, 3.24, 11.75], [0.0, 0.0, 14.04], [1.62, 1.62, 14.04], [-1.62, 4.86, 16.37], [0.0, 6.48, 16.41], [-3.24, 3.24, 18.66], [-1.62, 4.86, 18.78], [-1.62, 1.62, 7.29], [-3.23, 3.24, 7.09], [-0.0, 3.24, 9.48], [-1.62, 1.62, 9.45], [1.62, 4.86, 11.75], [3.24, 3.24, 11.75], [0.0, 3.24, 14.04], [1.62, 4.86, 14.04], [1.62, 4.86, 16.29], [0.0, 3.24, 16.41], [0.0, 3.24, 18.66], [-1.61, 1.62, 18.42], [1.59, 4.84, 31.14], [1.59, 1.6, 31.31], [1.59, 1.59, 28.01], [1.58, 4.83, 27.98], [1.59, 4.84, 24.75], [1.59, 1.61, 24.75], [-1.62, 4.86, 21.57], [1.61, 4.86, 21.28]], "relaxed_positions_A": [[-1.62, 4.86, 7.29], [0.0, 3.24, 7.09], [-0.0, 6.48, 9.48], [-1.62, 4.86, 9.45], [1.62, 1.62, 11.75], [0.0, 3.24, 11.75], [0.0, 0.0, 14.04], [1.62, 1.62, 14.04], [-1.62, 4.86, 16.38], [-0.0, 6.48, 16.43], [-3.24, 3.24, 18.68], [-1.62, 4.86, 18.74], [-1.62, 1.62, 7.29], [-3.23, 3.24, 7.09], [-0.0, 3.24, 9.48], [-1.62, 1.62, 9.45], [1.62, 4.86, 11.75], [3.24, 3.24, 11.75], [0.0, 3.24, 14.04], [1.62, 4.86, 14.04], [1.62, 4.86, 16.28], [-0.0, 3.24, 16.43], [-0.0, 3.24, 18.68], [-1.62, 1.62, 18.42], [1.61, 4.85, 30.96], [1.61, 1.61, 31.12], [1.61, 1.61, 27.82], [1.6, 4.85, 27.79], [1.61, 4.85, 24.65], [1.61, 1.61, 24.65], [-1.63, 4.85, 21.51], [1.61, 4.85, 21.33]], "largest_force_eV_per_A": 0.023}, "notes_on_the_results": {"warnings": ["NdSb has few states at its Fermi level, which its faces, strain or doping can therefore move, and it's calculated without spin–orbit coupling."]}, "run_times": ["structure search with the learned potential PET-MAD and D3 (32 atoms): 77 s on 16 vCPUs (AMD EPYC).", "r²SCAN+rVV10 relaxation of a slab in our DFT code, 3 runs (8 to 32 atoms): 20 to 58 s each on 16 vCPUs (AMD EPYC).", "r²SCAN+rVV10 single point of a slab in our DFT code, 3 runs (8 to 32 atoms): 17 to 482 s each on 16 vCPUs (AMD EPYC, Intel Xeon)."]}